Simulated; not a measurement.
{"formula": "V2O5", "space_group": "Pmmn", "property": "a calculation that gave no result", "of": {"calculation": "band gap's change with temperature"}, "method": {"name": "the non-adiabatic theory of Allen, Heine and Cardona, with r²SCAN's electrons and harmonic phonons from displaced atoms in a supercell", "program": "VASP 6.6.1, and our DFT code for the ground state and the response to a field"}, "notes": ["The remaining notes are on the crystal's structure and ground state.", "A real form can lie above another if it is made at high pressure or temperature. DFT can also misrank two forms, as r²SCAN puts rutile above anatase, and hcp Co above bcc.", "In our tests on thirteen oxides of pentavalent V, the gap in r²SCAN was from 13% narrower than the measured one to 30% wider, and more often wider."], "caution": "The crystal's structure or ground state is in some doubt; see the notes after the results.", "structure": {"origin_choice": 2, "cell": {"a": 3.535, "b": 11.564, "c": 4.222}, "sites": [["V", "4e", 0.25, 0.1018, 0.1118], ["O", "2a", 0.25, 0.25, 1.0064], ["O", "4e", 0.25, 0.1032, 0.4852], ["O", "4e", 0.25, 0.5687, 0.9962]], "relaxed_in": "r²SCAN+rVV10", "starting_structure": "a measured one from the Crystallography Open Database"}, "ground_state": {"method": "r²SCAN+rVV10", "program": "our DFT code", "energy_above_hull_meV_per_atom": 13, "magnetic_order": "none"}, "notes_on_the_results": {"notes": ["In VASP's runs for the vibrations, its electrons didn't reach self-consistency within our tolerance and number of steps.", "The remaining notes are on the crystal's structure and ground state.", "The crystal lies 13 meV per atom above another structure of this formula, one from our own calculations in space group P4/n."]}, "run_times": {"this_calculation": ["Our DFT code, r²SCAN single point (14 atoms, 100 k-points): 17 s on 4 vCPUs (Intel Xeon).", "Our DFT code, r²SCAN DFPT permittivity and Born charges with their ground state (14 atoms, 100 k-points, further k-points of its own for the field's response): 11 s on 16 vCPUs (AMD EPYC).", "The learned potential PET-OMAD, relaxation, and quasi-harmonic phonons in supercells (14-atom unit cell): 1.9 min on 4 vCPUs (AMD EPYC)."]}}